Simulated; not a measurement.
{"formula": "Li4SeS", "space_group": "P4/mmm", "property": "refractive index and optical absorption", "method": {"name": "r²SCAN by independent particles, moved to HSE06's gap, without excitons, local fields, phonons or spin–orbit coupling", "program": "dft", "known_error": "In our tests on 54 crystals with direct gaps over 1.2 eV, it missed the refractive index measured below the gap by 3% on average, while Abbe numbers were about a quarter too high, and absorption near the edge was often only half the measured."}, "notes": ["The onsets share the error of HSE06's gap. In our tests on 150 semiconductors to which it gave 1 to 4 eV, HSE06 missed the measured gap by 0.3 eV on average, and was up to about 1 eV too narrow in ionic ones.", "The remaining notes are on the crystal's structure and ground state.", "The gap in r²SCAN is typically 20 to 30% too narrow, by our tests."], "caution": "Some of these results are doubtful; see the notes after them.", "structure": {"cell": {"a": 4.124, "c": 5.849}, "sites": [["Li", "4i", 0, 0.5, 0.2586], ["Se", "1a", 0, 0, 0], ["S", "1d", 0.5, 0.5, 0.5]], "relaxed_in": "r²SCAN", "starting_structure": "a calculated one from the Open Quantum Materials Database"}, "values": {"refractive_index_at_long_wavelengths": 1.98, "electronic_permittivity": 3.93, "refractive_index_at_589_nm": 2.04, "refractive_index_at_589_nm_by_polarisation": {"across c": 2.04, "along c": 2.05}, "birefringence_at_long_wavelengths": 0.004, "birefringence_at_589_nm": 0.004, "abbe_number": 24, "onset_of_direct_absorption_at_1_per_μm_eV": 4.9, "onset_above_band_gap_eV": 1.04, "onset_of_direct_absorption_at_10_per_μm_eV": 5.38, "direct_absorption_at_589_nm_per_μm": 0, "efficiency_of_an_ideal_solar_cell_0.5_μm_thick_by_direct_absorption_percent": 0.0}, "ground_state": {"method": "r²SCAN", "program": "dft", "energy_above_hull_meV_per_atom": 7, "magnetic_order": "none"}, "notes_on_the_results": {"notes": ["Every transition is moved up by 0.39 eV, which makes the least direct gap 3.98 eV, as in HSE06. The band gap in HSE06 is 3.86 eV, and without phonons nothing is absorbed between the two.", "The transition across r²SCAN's least direct gap, at Γ, is forbidden or nearly so: its Kane energy 2|p|²/m is under 0.01 eV. The first transition at that point whose mean Kane energy is 1 eV or more lies 0.90 eV higher.", "Direct absorption that is under 1 per μm, but can still matter in a thick piece, begins at the least direct gap of 3.98 eV.", "The polarisations' onsets lie close together: their spread, from where one reaches 1 per μm to where all do, is 0.04 eV.", "Up to 11 eV, the mean ε₂, smoothed by 0.1 eV, has a peak of 11 at 7.8 eV.", "Spin–orbit coupling, which is left out, narrows the band gap by 0.09 eV, and may move the onsets by as much."]}, "run_times": {"this_property": ["HSE06 single point (6 atoms, 64 k-points): 9 s on 16 vCPUs (Intel Xeon).", "r²SCAN single point with independent-particle optics (6 atoms, 150 k-points, 75-point k-mesh for the optics, 38 bands, k·p interpolation between the k-points): 25 s on 4 vCPUs (Intel Xeon).", "r²SCAN single point with independent-particle optics (6 atoms, 150 k-points, 1 k-point for the optics, 12 empty bands): 6 s on 4 vCPUs (Intel Xeon).", "Together these used 4.5 vCPU-minutes."]}}